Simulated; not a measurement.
{"formula": "Sr2CrPt4Ga3", "space_group": "P-4m2", "property": "altermagnetism and spin splitting", "method": {"name": "r²SCAN", "program": "dft", "known_error": "Its classing of a given order agreed with a second analysis for all 137 antiferromagnets in our tests, so it is as sure as the calculated order and structure."}, "notes": ["In the calculated order, spins are opposed in all of the Cr–Cr pairs at 4.24 Å and in none at 5.99 Å. The real crystal's pattern can be another.", "The values leave out spin–orbit coupling.", "The remaining notes are on the crystal's structure and ground state.", "r²SCAN puts the magnetic metals Cr, Fe and Co too low in energy beside many of their compounds, so one that has been made can seem unstable, most of all where that element is among its competing phases.", "r²SCAN can give a metal moments that are too large, or that the real one lacks, and can choose the wrong order."], "values": {"is_altermagnet": false, "largest_spin_moment_within_a_sphere_μB": 3.43}, "structure": {"cell": {"a": 4.238, "c": 10.896}, "sites": [["Sr", "2g", 0, 0.5, 0.2509], ["Cr", "1a", 0, 0, 0], ["Pt", "1c", 0.5, 0.5, 0.5], ["Pt", "1d", 0, 0, 0.5], ["Pt", "2g", 0, 0.5, 0.8621], ["Ga", "1b", 0.5, 0.5, 0], ["Ga", "2g", 0, 0.5, 0.6295]], "relaxed_in": "r²SCAN", "starting_structure": "a calculated one from the Alexandria database"}, "ground_state": {"method": "r²SCAN", "program": "dft", "energy_above_hull_meV_per_atom": 26, "magnetic_order": "antiferromagnetic"}, "notes_on_the_results": {"notes": ["It isn't an altermagnet, since a translation takes one spin's atoms to the other's, which makes the two spins' bands the same at every k-point. None of the orders that were searched is one."]}}